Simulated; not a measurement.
{"formula": "Sc6TeO12", "space_group": "R-3", "property": "infrared spectrum", "method": {"name": "r²SCAN, from the harmonic vibrations at Γ and the Born charges", "program": "dft", "known_error": "In our tests of r²SCAN on 200 measured infrared and Raman lines of 41 crystals, half of the frequencies were within 1.6% and nine in ten within 7%, soft ones worst, but no intensity was compared with a measurement."}, "notes": ["By symmetry, the optical modes are 9Ag + 9Eg, seen in Raman spectra alone; and 9Au + 9Eu, seen in infrared spectra alone.", "The lines are at their harmonic, transverse frequencies. Stability away from Γ wasn't calculated. Only some are described one by one, mostly the strongest. Intensities are areas, averaged over directions and for a mole of the formula as it's written. A relative one has the largest as 100, and is null where symmetry forbids the line. Brackets give the direction of the field that is absorbed. Only the main shares of the kinetic energy are given. A line with no motion named may still stretch bonds.", "The values leave out spin–orbit coupling.", "The remaining notes are on the crystal's structure and ground state.", "The gap in r²SCAN is typically 20 to 30% too narrow, by our tests."], "caution": "Some of these results are doubtful; see the notes after them.", "structure": {"cell": {"a": 9.253, "c": 8.736}, "sites": [["Sc", "18f", 0.0341, 0.249, 0.64], ["Te", "3a", 0, 0, 0], ["O", "18f", 0.0252, 0.2182, 0.3959], ["O", "18f", 0.0286, 0.1881, 0.8821]], "relaxed_in": "r²SCAN", "starting_structure": "a calculated one from the Materials Cloud three-dimensional crystals database, as copied in the data set Massive Atomic Diversity"}, "values": {"infrared_active_lines": 18, "strongest_line_cm-1": 370, "its_intensity_km_per_mol": 3438, "total_intensity_km_per_mol": 19441, "highest_polar_longitudinal_frequency_cm-1": 767, "lines": [{"frequency_cm-1": 154, "symmetry": "Eg", "relative_intensity": null, "raman_active": true, "kinetic_energy": "Sc 71%, O 29%"}, {"frequency_cm-1": 166, "symmetry": "Eu (⊥ c)", "relative_intensity": 28, "raman_active": false, "kinetic_energy": "Sc 41%, O 36%, Te 22%"}, {"frequency_cm-1": 286, "symmetry": "Au (∥ c)", "relative_intensity": 37, "raman_active": false, "kinetic_energy": "O 79%, Sc 20%"}, {"frequency_cm-1": 293, "symmetry": "Eu (⊥ c)", "relative_intensity": 25, "raman_active": false, "kinetic_energy": "Sc 44%, O 36%, Te 19%"}, {"frequency_cm-1": 370, "symmetry": "Au (∥ c)", "relative_intensity": 100, "raman_active": false, "kinetic_energy": "O 77%, Sc 20%", "motion": "stretches Sc–O"}, {"frequency_cm-1": 387, "symmetry": "Eu (⊥ c)", "relative_intensity": 82, "raman_active": false, "kinetic_energy": "O 88%", "motion": "stretches Sc–O"}, {"frequency_cm-1": 420, "symmetry": "Eu (⊥ c)", "relative_intensity": 89, "raman_active": false, "kinetic_energy": "O 57%, Sc 28%, Te 15%"}, {"frequency_cm-1": 471, "symmetry": "Eu (⊥ c)", "relative_intensity": 90, "raman_active": false, "kinetic_energy": "O 81%", "motion": "stretches Sc–O"}, {"frequency_cm-1": 680, "symmetry": "Eu (⊥ c)", "relative_intensity": 33, "raman_active": false, "kinetic_energy": "O 94%", "motion": "stretches Te–O and Sc–O"}, {"frequency_cm-1": 756, "symmetry": "Ag", "relative_intensity": null, "raman_active": true, "kinetic_energy": "O 99%", "motion": "stretches Te–O and Sc–O"}], "all_absorbing_lines_cm-1": [166, 171, 225, 225, 286, 293, 325, 359, 370, 387, 420, 435, 468, 471, 557, 602, 661, 680], "their_relative_intensities": [28, 8, 3, 21, 37, 25, 18, 1, 100, 82, 89, 9, 1, 90, 3, 1, 18, 33]}, "ground_state": {"method": "r²SCAN", "program": "dft", "energy_above_hull_meV_per_atom": 0, "magnetic_order": "none"}, "notes_on_the_results": {"notes": ["The second strongest line, at 471 cm⁻¹, is 90% as strong as the strongest, so a small error could make them change places.", "The Born charges, as means over directions and each element's atoms, are 3.85 for Sc, 5.44 for Te and −2.38 for O."]}, "run_times": {"this_property": ["r²SCAN DFPT Γ-point phonons, permittivity and Born charges with their ground state (19 atoms, 54 k-points, 96-point k-mesh for the field's response in a reduced basis): 6.6 min on 16 vCPUs (AMD EPYC)."]}}